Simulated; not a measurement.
{"formula": "Tl2MgSnO6", "space_group": "R3", "property": "Bader charges", "method": {"name": "r²SCAN, with Bader's analysis of the density", "program": "our DFT code", "known_error": "In our tests on over 100 crystals, our DFT code's and VASP's mean charges of an element differed by 0.01 e in the median, and by about 0.3 e at most, in perchlorates, where our DFT code's match a calculation with all the electrons."}, "notes": ["A Bader charge is not an oxidation state: in a salt it's usually smaller, and in an alloy it also counts how the atoms share the space.", "Our own script averages the atoms' charges, and gives any maximum of the density on a bond between two like atoms of a non-metal or metalloid to those atoms.", "The values leave out spin–orbit coupling.", "The remaining notes are on the crystal's structure and ground state.", "The gap of an oxide of Zn, Cd, In or tetravalent Sn in r²SCAN is often half the real one."], "structure": {"cell": {"a": 5.507, "c": 14.257}, "sites": [["Tl", "3a", 0, 0, 0], ["Tl", "3a", 0, 0, 0.5003], ["Mg", "3a", 0, 0, 0.2248], ["Sn", "3a", 0, 0, 0.7228], ["O", "9b", 0.0573, 0.3472, 0.7949], ["O", "9b", 0.0599, 0.7049, 0.2958]], "relaxed_in": "r²SCAN", "starting_structure": "a calculated one from the Alexandria database"}, "values": {"mean_charges_e": {"Tl": 1.59, "Mg": 1.77, "Sn": 2.54, "O": -1.25}, "mean_basin_volumes_Å3": {"Tl": 16.0, "Mg": 4.7, "Sn": 9.9, "O": 13.0}}, "ground_state": {"method": "r²SCAN", "program": "our DFT code", "energy_above_hull_meV_per_atom": 15, "magnetic_order": "none"}, "run_times": {"this_property": ["Our DFT code, r²SCAN single point with Bader charges (10 atoms, 7×7×7 k-mesh): 25 s on 4 vCPUs (Intel Xeon)."]}}